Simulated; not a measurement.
{"formula": "Ca2Pd4GaSi3", "space_group": "P-4m2", "property": "relaxed structure and formation energy", "method": {"name": "r²SCAN", "program": "dft", "known_error": "On alloys and other crystals with few anions or none in our tests, it missed measured formation enthalpies by 0.05 eV per atom and volumes by 1.5% on average. Its competing phases and elements may have used any of our builds. Put on one zero, their energies agreed within 0.13 meV per atom in nine of ten, but about one magnetic run in fifty ended in another state."}, "notes": ["A learned potential took the relaxation's first steps, and DFT finished it. No distortion of lower symmetry was looked for, except any that an order of spins or orbitals brings, so the crystal may be unstable against one.", "The hull is built from a list of measured and predicted phases of these elements, in the same method. Most of those were relaxed by a learned potential and then loosely by DFT, which in a few left the potential's cell as it was.", "In our tests the cohesive energies of 22 transition metals missed by 0.4 eV per atom on average, and a compound carries its elements' errors in proportion.", "The states at the Fermi level are averaged over about 0.1 eV.", "A label such as Pd1 counts that element's sites, in the structure's order.", "Our list of phases has no other structure of this formula, so none was compared."], "structure": {"cell": {"a": 4.198, "c": 10.068}, "sites": [["Ca", "2g", 0, 0.5, 0.2508], ["Pd", "1a", 0, 0, 0], ["Pd", "1b", 0.5, 0.5, 0], ["Pd", "2g", 0, 0.5, 0.6362], ["Ga", "1c", 0.5, 0.5, 0.5], ["Si", "1d", 0, 0, 0.5], ["Si", "2g", 0, 0.5, 0.8743]], "relaxed_in": "r²SCAN", "before_relaxation": {"source": "a calculated one from the Alexandria database", "space_group": "P-4m2", "cell": {"a": 4.185, "c": 10.317}, "sites": [["Ca", "2g", 0, 0.5, 0.25], ["Pd", "1a", 0, 0, 0], ["Pd", "1b", 0.5, 0.5, 0], ["Pd", "2g", 0, 0.5, 0.6381], ["Ga", "1c", 0.5, 0.5, 0.5], ["Si", "1d", 0, 0, 0.5], ["Si", "2g", 0, 0.5, 0.8718]]}}, "values": {"formation_energy_eV_per_atom": -0.775, "energy_above_hull_meV_per_atom": 30, "cohesive_energy_eV_per_atom": 4.52, "band_gap_eV": 0.0, "states_at_fermi_level_per_eV_per_atom": 0.46, "unenhanced_sommerfeld_coefficient_mJ_per_K2_per_mol_of_atoms": 1.08, "density_g_per_cm3": 6.18, "volume_Å3_per_atom": 17.74, "magnetic_order": "none", "dimensions_of_bonding": 3, "is_polar": false, "nearest_neighbours_Å": {"Pd–Si": 2.4, "Pd–Ga": 2.51, "Ca–Pd": 3.18}, "neighbours": {"Ca": "8 Pd (4 at 3.18 and 4 at 3.28 Å), 6 Si (4 at 3.22 and 2 at 3.27 Å) and 2 Ga at 3.27 Å [1 more Si at 3.79 Å]", "Pd1 and Pd2": "4 Si at 2.45 Å, 4 Pd at 2.97 Å and 4 Ca at 3.28 Å", "Pd3": "3 Si (1 at 2.40 and 2 at 2.51 Å), 2 Ga at 2.51 Å and 4 Ca at 3.18 Å", "Ga": "4 Pd at 2.51 Å, 4 Si at 2.97 Å and 4 Ca at 3.27 Å [distorted cuboctahedron]", "Si1": "4 Pd at 2.51 Å, 4 Ga at 2.97 Å and 4 Ca at 3.27 Å [distorted cuboctahedron]", "Si2": "5 Pd (1 at 2.40 and 4 at 2.45 Å) and 4 Ca at 3.22 Å [1 more Ca at 3.79 Å]"}, "shortest_distances_of_other_pairs_Å": {"Si–Si": 3.9}, "lowest_mixture_of_other_formulas": [{"formula": "CaPd2Si2", "space_group": "I4/mmm", "share_of_atoms": 0.708, "formation_energy_eV_per_atom": -0.815, "structure_is_from": "the Materials Project"}, {"formula": "CaPd3Ga2", "space_group": "Imma", "share_of_atoms": 0.133, "formation_energy_eV_per_atom": -0.818, "structure_is_from": "our own calculations"}, {"formula": "Ca2Pd3Ga5", "space_group": "Ibam", "share_of_atoms": 0.111, "formation_energy_eV_per_atom": -0.718, "structure_is_from": "OQMD"}, {"formula": "Ca5Pd6Si6", "space_group": "Im-3m", "share_of_atoms": 0.047, "formation_energy_eV_per_atom": -0.836, "structure_is_by_analogy": true}], "energy_above_that_mixture_meV_per_atom": 30}, "notes_on_the_results": {"notes": ["The formation energy is relative to fcc Ca, fcc Pd (ferromagnetic in r²SCAN, unlike the real metal; the moments lower that metal by about 10 meV per Pd atom), α-Ga and diamond Si.", "No lower state came from starting with parallel or opposed spins."]}, "run_times": {"relaxation_and_ground_state": ["The learned potential PET-MAD, first guess at the structure, which DFT may not use (10 atoms): 11 s on 4 vCPUs (AMD EPYC).", "r²SCAN single point, 11 runs (10 atoms): from 16 s (196 k-points, light settings) to 30 s (196 k-points, spin-polarised, light settings) on 4 vCPUs (AMD EPYC), summing to 4.1 min.", "r²SCAN single point, 2 runs (20 atoms, spin-polarised, light settings): 13 s (98 k-points) and 23 s (128 k-points) on 16 vCPUs (AMD EPYC).", "r²SCAN relaxation, 2 runs (10 atoms): 13 s (256 k-points, 5 steps) and 13 s (486 k-points, 4 steps) on 16 vCPUs (AMD EPYC).", "r²SCAN single point with band energies (10 atoms, 256 k-points, bands at 126 k-points): 13 s on 16 vCPUs (AMD EPYC).", "Together these used 37 vCPU-minutes."]}}